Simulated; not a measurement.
{"formula": "TaRhGa", "space_group": "P6_3/mmc", "property": "Bader charges", "method": {"name": "r²SCAN, with Bader's analysis of the density", "program": "our DFT code", "known_error": "In our tests on over 100 crystals, our DFT code's and VASP's mean charges of an element differed by 0.01 e in the median, and by about 0.3 e at most, in perchlorates, where our DFT code's match a calculation with all the electrons."}, "notes": ["A Bader charge is not an oxidation state: in a salt it's usually smaller, and in an alloy it also counts how the atoms share the space.", "Our own script averages the atoms' charges, and gives any maximum of the density on a bond between two like atoms of a non-metal or metalloid to those atoms.", "Electrons between the atoms, as in an electride, count as an atom's unless the density has a maximum there.", "The values leave out spin–orbit coupling."], "caution": "The crystal's structure or ground state is in some doubt; see the notes after the results.", "values": {"mean_charges_e": {"Ta": 1.03, "Rh": -1.07, "Ga": 0.03}, "mean_basin_volumes_Å3": {"Ta": 14.2, "Rh": 17.9, "Ga": 13.1}}, "structure": {"cell": {"a": 4.426, "c": 5.328}, "sites": [["Ta", "2a", 0, 0, 0], ["Rh", "2c", "1/3", "2/3", 0.25], ["Ga", "2d", "1/3", "2/3", 0.75]], "relaxed_in": "r²SCAN", "starting_structure": "a calculated one from the Alexandria database"}, "ground_state": {"method": "r²SCAN", "program": "our DFT code", "energy_above_hull_meV_per_atom": 45, "magnetic_order": "none"}, "notes_on_the_results": {"notes": ["The remaining notes are on the crystal's structure and ground state.", "Another structure of this formula, one from OQMD in space group P-62m, lies 18 meV per atom below the crystal."]}, "run_times": {"this_property": ["Our DFT code, r²SCAN single point with Bader charges (6 atoms, 1,089 k-points): 15 s on 4 vCPUs (Intel Xeon)."]}}